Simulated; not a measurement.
{"formula": "BaZnP", "space_group": "C2/m", "property": "orbital make-up of the electronic states", "method": {"name": "r²SCAN+rVV10, with Löwdin's projections of the states", "program": "our DFT code", "known_error": "In our tests on 61 crystals, our DFT code and VASP agreed within 0.05 eV on a centre and 1 point on a share nine times in ten, but another choice of orbitals often changes a share by 10 to 60% of itself, and typically moves a centre by 0.1 eV, or by 0.3 for an early metal's d and 0.7 for a metal's p."}, "notes": ["Our DFT code projects the states on free atoms' orbitals, made orthogonal by Löwdin's method, and our own script averages over energy, so counts and shares are approximate.", "A shell's centre is the mean energy of the middle 80% of its filled states, over all its element's atoms, and its marks are the means around their 10% and 90% points. Its count includes its share of the bonds, so a formally empty shell has one too.", "In our tests against measurement (in arXiv:1505.05245 and arXiv:2007.11150), r²SCAN put the d states of Zn and Cd 1.6 to 3.2 eV too high.", "Energies are from the Fermi level, and states are counted down to −17 eV. A shell may have gaps between its marks, so its centre is a mean and needn't be a level. Weight in a distant band can pull a mark far out, and the centre too.", "Densities of states are of both spins, and are converged to about 5%, except beside narrow peaks and in dips. Those at the Fermi level are averaged over about 0.1 eV, so beside a steep edge they take in its tail.", "The rest of the states lies in shells that aren't named, such as most elements' outer s, or in no orbital, as between the atoms. Most metals' empty p shells aren't projected on, so their neighbours' counts and shares take in part of that weight.", "The empty d shell of Ba is projected on for the shares, and not for the counts.", "The d shell of Ba is wide enough to take in part of the neighbours' states, so its weight at the Fermi level can be too high.", "These states are calculated without spin–orbit coupling, which would split Ba 5p."], "caution": "The crystal's structure or ground state is in some doubt; see the notes after the results.", "values": {"filled_shells": {"Ba 5p": {"electrons_per_atom": 6.0, "centre_eV": -13.86, "lower_mark_eV": -14.2, "upper_mark_eV": -13.2}, "Zn 3d": {"electrons_per_atom": 10.0, "centre_eV": -7.67, "lower_mark_eV": -7.9, "upper_mark_eV": -7.3}, "P 3p": {"electrons_per_atom": 4.9, "centre_eV": -2.46, "lower_mark_eV": -5.2, "upper_mark_eV": -1.3}}, "states_at_the_fermi_level_per_eV_per_atom": 0.14, "mean_states_per_eV_per_atom_in_ranges_from_the_fermi_level": {"−1.5 to 0 eV": 0.24, "−0.3 to 0 eV": 0.082, "0 to 0.3 eV": 0.41, "0 to 1.5 eV": 0.36}, "shares_at_the_fermi_level_percent": {"Ba 5d": 58, "P 3p": 15, "Zn 3d": 1, "the rest": 26}, "states_at_the_fermi_level_per_eV_per_atom_of_its_element": {"Ba 5d": 0.25, "Zn 3d": 0.003, "P 3p": 0.063}}, "structure": {"cell": {"a": 11.741, "b": 4.158, "c": 6.696, "beta": 91.39}, "sites": [["Ba", "4i", 0.1392, 0, 0.2686], ["Zn", "4i", 0.4192, 0, 0.1256], ["P", "4i", 0.1537, 0, 0.7562]], "relaxed_in": "r²SCAN+rVV10", "starting_structure": "a calculated one from the Alexandria database"}, "ground_state": {"method": "r²SCAN+rVV10", "program": "our DFT code", "energy_above_hull_meV_per_atom": 96, "magnetic_order": "none"}, "notes_on_the_results": {"notes": ["Within 1.5 eV of the Fermi level the density of states, per eV and atom and averaged over about 0.1 eV, is highest (0.60) at +0.35 eV. It stays above half of that from +0.08 to +0.78 eV. Within 1.5 eV of the Fermi level it is lowest (0.081) at −0.15 eV.", "The remaining notes are on the crystal's structure and ground state.", "The ground state's bands, in r²SCAN+rVV10, touch or overlap only slightly, and that functional can close a real gap."]}, "run_times": {"this_property": ["Our DFT code, r²SCAN+rVV10 single point with density of states, 2 runs (6 atoms, 486 k-points, 2,890-point k-mesh for the density of states): 30 to 32 s each on 16 vCPUs (AMD EPYC).", "Of these, the runs added for the analysis of the shells (methods run: r²SCAN+rVV10) used 8.5 vCPU-minutes.", "Of these, the runs added for the analysis of the Fermi level (methods run: r²SCAN+rVV10) used 8.0 vCPU-minutes.", "A calculation may also rest on runs that weren't added for it."]}}